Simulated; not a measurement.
{"formula": "ZnBeTe2", "space_group": "P3m1", "property": "relaxed structure and formation energy", "method": {"name": "r²SCAN+rVV10", "program": "our DFT code"}, "notes": ["A learned potential took the relaxation's first steps, and DFT finished it. No distortion of lower symmetry was looked for, except any that an order of spins or orbitals brings, so the crystal may be unstable against one.", "The values with spin–orbit coupling rest on a further run, with no atom moved. All the others leave it out. In our tests on six compounds, our DFT code and VASP differed by 0.01 eV per atom on average in the coupling's effect on the formation energy.", "The hull is built from a list of measured and predicted phases of these elements, in the same method. Most of those were relaxed by a learned potential and then loosely by DFT, which in a few left the potential's cell as it was.", "A label such as Te1 counts that element's sites, in the structure's order.", "The formation energy is relative to hcp Zn, hcp Be and trigonal Te.", "Our list of phases has no other structure of this formula, so none was compared.", "The gap in r²SCAN+rVV10 is typically 20 to 30% too narrow, by our tests.", "With spin–orbit coupling a gap in r²SCAN+rVV10 is usually too narrow, so it needn't be nearer the real one than the gap without."], "values": {"formation_energy_eV_per_atom": -0.464, "energy_above_hull_meV_per_atom": 34, "cohesive_energy_eV_per_atom": 3.11, "band_gap_eV": 2.08, "gap_is_direct": false, "least_direct_gap_eV": 2.35, "density_g_per_cm3": 5.42, "volume_Å3_per_atom": 25.25, "magnetic_order": "none", "formation_energy_with_spin_orbit_eV_per_atom": -0.453, "band_gap_with_spin_orbit_eV": 1.79, "least_direct_gap_with_spin_orbit_eV": 2.06, "dimensions_of_bonding": 3, "is_polar": true, "nearest_neighbours_Å": {"Be–Te": 2.45, "Zn–Te": 2.59}, "neighbours": {"Zn": "4 Te (3 at 2.59 and 1 at 2.62 Å) [ZnTe₄ tetrahedron, angles 106 to 113°]", "Be": "4 Te (1 at 2.45 and 3 at 2.50 Å) [BeTe₄ tetrahedron]", "Te1": "3 Be at 2.50 Å and 1 Zn at 2.62 Å", "Te2": "1 Be at 2.45 Å and 3 Zn at 2.59 Å"}, "lowest_mixture_of_other_formulas": [{"formula": "BeTe", "space_group": "F-43m", "share_of_atoms": 0.5, "formation_energy_eV_per_atom": -0.461, "structure_is_from": "the Materials Project"}, {"formula": "ZnTe", "space_group": "F-43m", "share_of_atoms": 0.5, "formation_energy_eV_per_atom": -0.534, "structure_is_from": "the Materials Project"}], "energy_above_that_mixture_meV_per_atom": 34}, "structure": {"cell": {"a": 4.13, "c": 6.838}, "sites": [["Zn", "1a", 0, 0, 0], ["Be", "1b", "1/3", "2/3", 0.495], ["Te", "1a", 0, 0, 0.3829], ["Te", "1b", "1/3", "2/3", 0.8527]], "relaxed_in": "r²SCAN+rVV10", "before_relaxation": {"source": "a calculated one from the Alexandria database", "space_group": "P3m1", "cell": {"a": 4.173, "c": 6.91}, "sites": [["Zn", "1a", 0, 0, 0], ["Be", "1b", "1/3", "2/3", 0.495], ["Te", "1a", 0, 0, 0.3847], ["Te", "1b", "1/3", "2/3", 0.851]]}}, "notes_on_the_results": {"notes": ["Through its 4 Te, Zn shares corners with 6 Zn (Zn–Te–Zn 106°) and 6 Be. Through its 4 Te, Be shares corners with 6 Zn and 6 Be (Be–Te–Be 111°).", "No moments survive from a start with parallel spins.", "The band gap is indirect, from Γ to a point near k = (0.44, 0, 0.37). The least direct gap lies at Γ. Here k is in the reciprocal axes of the conventional cell."], "on_the_method": {"known_error": "On compounds with a large volume per atom in our tests, it missed measured formation enthalpies by 0.06 eV per atom and volumes by 1.7% on average. Its competing phases and elements may have used any of our builds. Put on one zero, their energies agreed within 0.13 meV per atom in nine of ten, but about one magnetic run in fifty ended in another state."}}, "run_times": {"relaxation_and_ground_state": ["The learned potential PET-MAD, first guess at the structure, which DFT may not use (4 atoms): 11 s on 4 vCPUs (AMD EPYC).", "Our DFT code, r²SCAN+rVV10 single point, 3 runs (4 atoms): from 4 s (75 k-points) to 8 s (144 k-points, spin-polarised) on 4 vCPUs (AMD EPYC), summing to 19 s.", "Our DFT code, r²SCAN+rVV10 relaxation (4 atoms, 144 k-points, 6 steps): 7 s on 4 vCPUs (AMD EPYC).", "Our DFT code, r²SCAN+rVV10 single point with band energies, 3 runs (4 atoms, 144 k-points): from 5 s (bands at 15 k-points) to 9 s (bands at 83 k-points) on 4 vCPUs (AMD EPYC), summing to 20 s.", "Our DFT code, r²SCAN+rVV10+SOC single point with band energies (4 atoms, 75 k-points, bands at 10 k-points): 6 s on 4 vCPUs (AMD EPYC).", "Our DFT code, r²SCAN+rVV10+SOC single point with band energies (4 atoms, 75 k-points, with a search for the band edges over many further k-points): 7 s on 16 vCPUs (AMD EPYC).", "Together these used 6.1 vCPU-minutes."]}}